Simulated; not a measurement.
{"film": "amorphous In–Ga oxide (In:Ga = 1:2)", "defect": "one H in an oxygen vacancy", "method": "Plane-wave PAW DFT in VASP 6.6.1, with the potentials In_d, Ga_d_GW, Zn, O and H, at 450 eV, in a periodic amorphous cell of about 72 metal atoms, made self-consistent at the one k-point (¼, ¼, ¼). Each run begins with a rough one in PBEsol, which in a charged cell gives a BRMIX warning, as it starts from neutral atoms. Every run is a single point at a structure that r²SCAN relaxed in our DFT code, in a cell that a learned potential had quenched. A defect's structure is a minimum from a search about one site. It needn't be the lowest there, nor its charge the stable one. The cell has one defect for about 100 O, and a uniform background cancels any charge. Its O are matched to the perfect film's by the least movement, which also names any vacant site, and a distance from the defect is from the nearest of that site and its H. r²SCAN and LAK are meta-GGAs, and HSE06 is a screened hybrid. A quadrupole coupling, as NMR sees it, is C_Q = eQV_zz/h, where V_zz is the largest principal value in size of the electric field gradient at the nucleus, with the atoms at rest and no spin. η is that tensor's asymmetry, from 0 to 1, and near 1 the sign of C_Q means little. Q is 2.85783 for ²H, −25.58 for ¹⁷O, 772 for ¹¹⁵In, 107 for ⁷¹Ga and 122 for ⁶⁷Zn, in mb (Pyykkö, Mol. Phys. 116, 1328, 2018), the last good to 8%. The cores are frozen, so their polarisation is left out. The atoms described are any H, any hydroxyl's O, the nearest metal to any H on metal and, where electrons are trapped, the nearby metal or pair of metals whose spheres gain most s electrons in r²SCAN. Beside an H, those must also match the metals that hold the electrons in our DFT code. If that leaves no O or no metal, the most changed one is added, which is that within 4 Å whose 1s level the defect moves most, up or down. In, Ga and Zn count as bonded to O within 2.65, 2.35 and 2.5 Å, and to H within 2.45, 2.2 and 2.25, and H to O within 1.3.", "film's_making": "The film is modelled by 8 cubic, periodic and stoichiometric cells of 180 atoms, with no surface and no hydrogen of their own. A learned potential cooled each from a melt, at 10 K/ps from 1,900 to 700 K, at no pressure. r²SCAN relaxed the cells to zero pressure, though a cube keeps a shear stress of about 1 GPa, and aged them: it put a vacancy (neutral, and +2) or a proton at each O, or a hydride beside each metal atom, relaxed, undid that and relaxed again, and kept any form that was over 0.04 eV lower with no O–O or metal–metal bond. A wider search can still find lower ones. A sputtered or ALD film isn't made so, and its structure may differ.", "known_errors": "Against PySCF's r²SCAN with all electrons in 11 small molecules, the gradients at In, Ga and Zn were on average 10 to 12% too small with the usual potentials, and 2 to 4% with semicore ones, which free the next s and p shells. With either they were about 4% too small at O, and 3% too large at H. In four cells of amorphous InGaZnO₄, semicore potentials raised In's by 10%, Ga's by 9% and Zn's by 4%. No value here is corrected for that. In five defects' cells with the usual potentials, a cutoff of 600 eV or four k-points moved an element's in r²SCAN by under 1% on average. No larger cell was tried, and no second code has repeated a film.", "lab_check": "Against seven measured couplings of Zn, Ga and O in crystalline oxides and hydroxides, r²SCAN's median miss was 20%, which misses our bar of 15%, LAK's 20% and HSE06's 18%. r²SCAN's were 20 to 26% too small at three Ga, 43% at the one Zn, and up to 17% too large at three O. With semicore potentials, which we tried afterwards, its median miss was 18%. We found none at In or H, or in a film.", "series": "Quadrupole couplings: single H atoms in oxygen vacancies in amorphous In–Ga oxide (In:Ga = 1:2)", "cell": {"name": "cell 4, site 116", "atoms_with_no_defect": "In24 Ga48 O108", "side_Å": 13.1, "film's_density_g/cm³": 5.82}, "charge": "+1", "hydrogen_is": "H on metal", "metals_about_the_vacant_site_in_the_perfect_film": "InGa2", "atoms_within_4_Å_of_the_defect_or_described_below,_by_their_numbers_in_this_cell,_xyz_in_Å": "the vacant site: 0.11 -0.29 0.31; H 179: 0.00 0.00 0.00; Ga 69: 1.24 0.98 0.52; In 22: -0.65 -0.41 -1.80; Ga 24: 0.53 -1.31 2.45; O 136: 1.75 0.00 2.06; O 79: -0.03 -2.62 1.27; O 109: 0.52 1.25 -2.41; O 127: 2.65 0.82 -0.67; O 175: 0.82 2.62 1.10; O 167: -1.07 -0.79 3.11; O 102: -2.54 -1.87 0.20; O 91: -2.60 0.21 -1.82; In 18: 0.89 -3.29 -0.46; O 157: -0.73 -2.63 -1.79; O 95: 2.76 -2.19 0.36; O 170: 1.96 -1.04 -2.39; O 151: -1.21 3.12 -1.05; Ga 31: 3.40 -0.91 -0.89; In 3: -2.06 -2.64 2.08; Ga 25: 1.98 0.64 -3.32; Ga 30: -0.34 2.87 -2.71", "nuclei": [{"nucleus": "²H of atom 179", "is": "an H on metal", "neighbours_(and_how_many_O_each_metal_has)": "Ga at 1.66 Å (3 O), In at 1.95 Å (4 O); nearest O at 2.70 and 2.77 Å", "C_Q_MHz": {"r²SCAN": 0.069, "LAK": 0.072, "HSE06": 0.072}, "η": {"r²SCAN": 0.25, "LAK": 0.25, "HSE06": 0.24}}, {"nucleus": "¹⁷O of atom 136", "is": "the most changed O within 4 Å", "neighbours_(and_how_many_O_each_metal_has)": "Ga at 1.83 Å (4 O), Ga at 1.90 Å (3 O), In at 2.11 Å (5 O)", "from_the_defect_Å": 2.42, "in_the_perfect_film": "Ga at 1.91 Å (4 O), Ga at 1.91 Å (5 O), In at 2.12 Å (6 O), In at 2.58 Å (6 O)", "moved_from_there_Å": 0.26, "in_the_perfect_film_in_r²SCAN": {"C_Q_MHz": 3.1, "η": 0.05}, "C_Q_MHz": {"r²SCAN": 4.68, "LAK": 4.37, "HSE06": 4.84}, "η": {"r²SCAN": 0.21, "LAK": 0.22, "HSE06": 0.22}}, {"nucleus": "⁷¹Ga of atom 69", "is": "the nearest metal to an H on metal", "neighbours": "O at 1.80, 1.85 and 1.90 Å; H at 1.66 Å; nearest metal Ga at 3.07 Å", "from_the_defect_Å": 1.66, "in_the_perfect_film": "O at 1.81, 1.84, 1.86 and 1.91 Å; nearest metal Ga at 2.78 Å", "moved_from_there_Å": 0.13, "in_the_perfect_film_in_r²SCAN": {"C_Q_MHz": 18.7, "η": 0.78}, "C_Q_MHz": {"r²SCAN": -18.4, "LAK": -18.5, "HSE06": -19.4}, "η": {"r²SCAN": 0.73, "LAK": 0.73, "HSE06": 0.71}}], "other_atoms_within_4_Å": {"columns": "the atom (and its neighbours), its distance from the defect in Å, C_Q in MHz in the perfect film in r²SCAN, the same here in r²SCAN, LAK and HSE06, and η here in r²SCAN", "rows": ["In 22 (4 O and 1 H, was 5 O) 1.95 -156 -94 -93 -100 0.39", "Ga 24 (4 O, was 5 O) 2.42 16.9 18.6 18.8 19.4 0.28", "O 79 (In3Ga) 2.53 -2.94 4.04 3.82 4.17 0.72", "O 109 (InGa2) 2.77 5.23 5.38 5.06 5.57 0.18", "O 127 (Ga3) 2.85 3.90 4.52 4.35 4.61 0.71", "O 175 (Ga3) 2.96 5.34 5.43 5.09 5.62 0.60", "O 167 (In2Ga) 3.08 -3.95 5.08 4.75 5.28 0.74", "O 102 (In3) 3.08 4.27 3.99 3.67 4.23 0.12", "O 91 (In2Ga) 3.18 5.21 5.27 4.86 5.55 0.28", "In 18 (5 O) 3.19 -252 -299 -298 -317 0.35", "O 157 (In3Ga) 3.24 2.56 2.85 2.77 2.94 0.46", "O 95 (In2Ga2) 3.26 3.33 3.15 3.02 3.25 0.89", "O 170 (Ga3) 3.26 3.66 3.20 3.07 3.30 0.78", "O 151 (Ga3) 3.51 5.69 5.70 5.36 5.88 0.20", "Ga 31 (5 O) 3.55 9.8 -13.6 -13.8 -14.0 0.96", "In 3 (6 O, was 5 O) 3.65 301 240 239 249 0.62", "Ga 25 (4 O) 3.92 19.0 18.4 18.5 19.0 0.69", "Ga 30 (4 O) 3.97 -18.0 -18.4 -18.3 -19.4 0.70"]}, "run_times": ["r²SCAN ground state, with core levels and field gradients, in VASP, 2 runs (180 atoms): 550 to 738 s each on 16 vCPUs (AMD EPYC).", "LAK ground state, with core levels and field gradients, in VASP (180 atoms): 1,226 s on 16 vCPUs (AMD EPYC).", "HSE06 ground state, with core levels and field gradients, in VASP (180 atoms): 2,793 s on 16 vCPUs (Intel Xeon)."]}